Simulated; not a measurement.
{"formula": "La6MoO12", "space_group": "R-3", "property": "point defect", "of": {"defect": "Ce on La's site"}, "method": {"name": "HSE06 supercell at one k-point, with the atoms held where r²SCAN left them after a search in PBEsol, and corrected for its size", "program": "VASP 6.6.1, with our DFT code for the band gap and the permittivities, and pydefect 0.10.1 for the correction", "known_error": "Levels of a 4f shell weren't checked against measurement, but in r²SCAN Eu's lay 1.1 and 2.9 eV nearer the valence band, in two crystals, than an empirical model of spectra puts them."}, "notes": ["Charges from +1 to −1 were calculated, in a supercell of 57 atoms whose images lie 9.9 Å apart. There, at one mean-value k-point, away from Γ, VASP relaxed eleven defect structures with PBEsol, and then, with r²SCAN, the best at each charge that the defect held. A relaxation stops, often at its first step in the second functional, once it is predicted to gain under 4 meV more in the first or 8 meV in the second, and that gain is counted. One that runs out of steps may have up to 50 meV left. The size correction (after Kumagai and Oba) uses a static permittivity of 22 to 36 by axis.", "Only the nearest neighbours are listed, so longer bonds may be left out.", "In such a compound of Mo, HSE06's gap may be too wide as well as too narrow, and the levels' depths err with it.", "The remaining notes are on the crystal's structure and ground state.", "The gap in r²SCAN is typically 20 to 30% too narrow, by our tests."], "caution": "Some of these results are doubtful; see the notes after them.", "values": {"host_band_gap_eV": 3.72, "stable_charges": [1, 0], "further_charges_may_be_stable": true, "transition_levels": [{"charges": "+1/0", "above_valence_band_eV": 2.8, "below_conduction_band_eV": 0.93}]}, "structure": {"cell": {"a": 10.294, "c": 9.939}, "sites": [["La", "18f", 0.0482, 0.2566, 0.6486], ["Mo", "3a", 0, 0, 0], ["O", "18f", 0.0375, 0.2277, 0.4046], ["O", "18f", 0.0403, 0.1754, 0.8939]], "relaxed_in": "r²SCAN", "starting_structure": "a calculated one from the Alexandria database"}, "ground_state": {"method": "r²SCAN", "program": "our DFT code", "energy_above_hull_meV_per_atom": 8, "magnetic_order": "none"}, "notes_on_the_results": {"notes": ["VASP then ran HSE06 on two of the defect's structures and on the perfect cell, with the atoms held. Those are the states that were stable in r²SCAN or might become so, with any other spin that lay lowest in PBEsol but that neither of the two could hold, and the hybrid hasn't tested any other charge. The valence-band top is the perfect cell's highest level, moved by r²SCAN's step from its k-point to the true top, and the gap of 3.7 eV is HSE06's by our DFT code.", "As the Fermi level rises through the gap, the defect's charge goes from +1 to 0. (+1/0) lies 2.80 eV above the valence-band top and 0.93 eV below the conduction-band bottom. No negative state was found to be stable in the gap (but no starting structure put a second electron into the first one's distortion).", "Counting from the valence-band top, the study from r²SCAN's energies, in the same gap, has (+1/0) at 2.25 eV. That study's energy at a charge of 0 isn't plain r²SCAN's, whose self-interaction tends to spread a carrier. The trapped electron's energy is taken from its orbital, as calculated in the same structure without that carrier. Not all of that study's levels are settled.", "At a charge of +1, it has 7 O at 2.15 to 2.74 Å, where La had 7 O at 2.33 to 2.76 Å. At a charge of 0, with one unpaired electron and 95% of the atoms' spin on one Ce, it has 7 O at 2.25 to 2.88 Å, where La had 7 O at 2.33 to 2.76 Å.", "At a charge of 0, HSE06 leaves a force of 0.7 eV/Å, net of any in the perfect cell, on an atom, so that state might gain up to some tenths of an eV by relaxing. With self-interaction taken out, the study in r²SCAN traps an electron 1.48 eV from the conduction-band bottom, at a charge of 0. Methods can differ by half an eV or more on such a carrier, even on one structure.", "Where Ce has a partly filled d or f shell, its levels are less sure, since its structures and spins come from semilocal functionals, and a hybrid too can misplace such a shell. Spin–orbit coupling is left out, though it is strong in the f shell of Ce. At a charge of −1 the extra electrons spread widely from each of the search's usual starting structures that settled in PBEsol, whose conduction band lies too low. A DX centre isn't ruled out."]}, "run_times": {"this_property": ["Our DFT code, r²SCAN single point (19 atoms, 54 k-points): 9 s on 4 vCPUs (Intel Xeon 6975P-C).", "Our DFT code, HSE06 single point with band energies (19 atoms, 54 k-points, bands at 2 k-points): 2.5 min on 16 vCPUs (AMD EPYC).", "Our DFT code, r²SCAN single point with band energies (19 atoms, 81 k-points, bands at 4 k-points): 19 s on 4 vCPUs (Intel Xeon Platinum 8488C).", "Our DFT code, r²SCAN DFPT Γ-point phonons, permittivity and Born charges with their ground state (19 atoms, 54 k-points, further k-points of its own for the field's response): 2.0 min on 4 vCPUs (Intel Xeon 6975P-C).", "pydefect, finite-size charge corrections, 19 runs: 2 to 3 s each on 4 vCPUs (AMD EPYC), summing to 48 s.", "Its runs, timed or not, include those on the perfect crystal, and the semilocal search for the defect's structures."]}}